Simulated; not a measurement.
{"formula": "Ba2Pd2Au", "space_group": "Immm", "property": "Bader charges", "method": {"name": "r²SCAN, with Bader's analysis of the density", "program": "our DFT code", "known_error": "In our tests on over 100 crystals, our DFT code's and VASP's mean charges of an element differed by 0.01 e in the median, and by about 0.3 e at most, in perchlorates, where our DFT code's match a calculation with all the electrons."}, "notes": ["A Bader charge is not an oxidation state: in a salt it's usually smaller, and in an alloy it also counts how the atoms share the space.", "Our own script averages the atoms' charges, and gives any maximum of the density on a bond between two like atoms of a non-metal or metalloid to those atoms.", "Electrons between the atoms, as in an electride, count as an atom's unless the density has a maximum there.", "The values leave out spin–orbit coupling."], "structure": {"cell": {"a": 4.901, "b": 5.758, "c": 9.376}, "sites": [["Ba", "4i", 0, 0, 0.3037], ["Pd", "4g", 0, 0.2529, 0], ["Au", "2b", 0, 0.5, 0.5]], "relaxed_in": "r²SCAN", "starting_structure": "a calculated one from the Alexandria database"}, "values": {"mean_charges_e": {"Ba": 1.21, "Pd": -0.78, "Au": -0.85}, "mean_basin_volumes_Å3": {"Ba": 26.6, "Pd": 25.0, "Au": 29.1}}, "ground_state": {"method": "r²SCAN", "program": "our DFT code", "energy_above_hull_meV_per_atom": 37, "magnetic_order": "none"}, "run_times": {"this_property": ["Our DFT code, r²SCAN single point with Bader charges (5 atoms, 720 k-points): 18 s on 4 vCPUs (AMD EPYC)."]}}